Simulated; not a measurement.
{"formula": "KAsH2", "space_group": "Pmmn", "property": "effective masses", "method": {"name": "r²SCAN without spin–orbit coupling or phonons, as the bare bands' conductivity masses, averaged over each edge's carriers at 300 K", "program": "The DFT code and BoltzTraP2 26.3.1", "known_error": "In our tests against HSE06 with spin–orbit coupling, r²SCAN's mean masses were 8% off for the electrons of 12 semiconductors and 13% off for the holes of nine, which were mostly too light."}, "notes": ["A carrier's mass is the harmonic mean over directions.", "The distance to the next band is the least at one k-point, among the states within 0.1 eV of the edge.", "The remaining notes are on the crystal's structure and ground state.", "The gap in r²SCAN is typically 20 to 30% too narrow, by our tests."], "structure": {"origin_choice": 2, "cell": {"a": 4.467, "b": 5.46, "c": 7.105}, "sites": [["K", "2a", 0.25, 0.25, 0.2454], ["As", "2a", 0.25, 0.25, 0.768], ["H", "4f", 0.0054, 0.25, 0.6184]], "relaxed_in": "r²SCAN", "starting_structure": "a calculated one from the Alexandria database"}, "values": {"electron_mass_mₑ": 0.47, "electron_masses_by_direction_mₑ": {"along a": 0.44, "along b": 0.47, "along c": 0.51}, "electron_density_of_states_mass_mₑ": 0.62, "effective_density_of_conduction_states_at_300_K_per_cm3": 1.2e+19, "conduction_bottom_at": "Γ", "distance_to_the_next_conduction_band_eV": 0.0, "hole_mass_mₑ": 0.72, "hole_masses_by_direction_mₑ": {"along b": 0.33, "along c": 1.3, "along a": 2.8}, "hole_density_of_states_mass_mₑ": 0.98, "effective_density_of_valence_states_at_300_K_per_cm3": 2.4e+19, "valence_top_at": "Γ", "distance_to_the_next_valence_band_eV": 0.58}, "ground_state": {"method": "r²SCAN", "program": "dft", "energy_above_hull_meV_per_atom": 1, "magnetic_order": "none"}, "run_times": {"this_property": ["r²SCAN single point with band energies, 2 runs (8 atoms, 72 k-points): 9 s (bands at 69 k-points) and 13 s (bands at 159 k-points) on 4 vCPUs (Intel Xeon).", "r²SCAN single point with band energies, 4 runs (8 atoms, 72 k-points): from 7 s (bands at 251 k-points) to 8 s (bands at 320 k-points) on 16 vCPUs (Intel Xeon), summing to 30 s.", "BoltzTraP2, band interpolation and Boltzmann transport (8 atoms, 4 bands, 698 irreducible k-points): 30 s on 4 vCPUs (AMD EPYC).", "Together these used 11 vCPU-minutes."]}}